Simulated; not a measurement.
{"formula": "Eu3Fe5O12", "space_group": "Ia-3d", "property": "relaxed structure and ground state", "method": {"name": "r²SCAN+U (U = 2.5 eV on Fe)", "program": "dft", "in_general": "The crystal is relaxed with density functional theory in a plane-wave PAW code, using r²SCAN+U, with spin. That is r²SCAN, a meta-GGA functional, with Dudarev's U of 1.4 eV on Ti, 1 eV on V, 1 eV on Cr, 1.7 eV on Mn, 2.5 eV on Fe, 2.3 eV on Co, 2.4 eV on Ni, 2.7 eV on Mo and 3 eV on W. DFT starts from a learned potential's guess (PET-MAD or PET-OMat) where that lies near the starting structure, and from the starting structure too where the guess goes far. A few collinear magnetic orders are tried wherever a moment survives, and the relaxation keeps the starting symmetry unless such an order, or an order of the orbitals, lowers it. All this is at 0 K, for perfectly ordered crystals, without zero-point energy, spin–orbit coupling or long-range dispersion forces. Each U acts on the metal's d orbitals, made orthogonal to its neighbours' orbitals. Shinagawa et al. fitted the values to oxides' enthalpies and cathodes' voltages (2026, arXiv:2611.35542), and we refitted V's and Fe's to measured enthalpies, since theirs act on other orbitals and are too strong on these. With a U the d electrons can settle in several states, so the DFT code searches for the lowest within the cell. Where its orbitals have less symmetry than the crystal, the atoms are free to follow. Bonding puts some charge into orbitals that are formally empty, most often under 0.4 of an electron for each orbital and spin, but up to about 0.75 in those that point at the anions around trivalent or tetravalent Mn or Ni. So a d shell's printed occupations add up to more than its ion's count, by about 0.3 for a divalent ion in an oxide, 1 for a trivalent one, 2 for a tetravalent one, and 2 to 4.5 where it is formally empty.", "caveats": ["r²SCAN puts Eu's filled 4f levels too high, which narrows the gap of a compound of divalent Eu or closes it, and its volume can be 5% too small. It also binds trivalent Eu too weakly, by about 0.6 eV for each Eu atom beyond its usual error, in our test against measurement.", "The reference energies of O₂, F₂, Cl₂ and each metal with a U, and most values of U, were fitted to measured formation enthalpies, which may have included this crystal's.", "Iron's U was chosen here to suit measured enthalpies, one measured voltage and the measured band gap of Fe₂O₃."]}, "notes": ["r²SCAN puts Eu's filled 4f levels too high, which narrows the gap of a compound of divalent Eu or closes it, and its volume can be 5% too small. It also binds trivalent Eu too weakly, by about 0.6 eV for each Eu atom beyond its usual error, in our test against measurement."], "caution": "Some of these results are doubtful; see the notes after them.", "values": {"volume_Å3_per_atom": 12.26, "density_g_per_cm3": 6.28, "formation_energy_eV_per_atom": -2.333, "band_gap_eV": 0.61, "least_direct_gap_eV": 0.66, "magnetic_order": "ferrimagnetic", "net_spin_moment_μB_per_formula_unit": 13.0, "largest_atomic_spin_moment_μB": 6.0}, "structure": {"cell": {"a": 12.519}, "sites": [["Eu", "24c", 0.125, 0, 0.25], ["Fe", "16a", 0, 0, 0], ["Fe", "24d", 0.375, 0, 0.25], ["O", "96h", 0.028, 0.0545, 0.6497]], "relaxed_in": "r²SCAN+U (U = 2.5 eV on Fe)", "starting_structure": "a measured one from the Crystallography Open Database", "before_relaxation": {"space_group": "Ia-3d", "cell": {"a": 12.497}, "sites": [["Eu", "24c", 0.125, 0, 0.25], ["Fe", "16a", 0, 0, 0], ["Fe", "24d", 0.375, 0, 0.25], ["O", "96h", 0.0278, 0.0555, 0.6485]]}}, "measured": ["Measured at an unlisted temperature: a = 12.497 Å (Izvestiya Akademii Nauk SSSR, Neorganicheskie Materialy 9, 809, 1973; COD 1525933). The relaxed volume is 0.5% larger. In the measured cell, the relaxed fractional coordinates put every atom within 0.02 Å of its measured place."], "notes_on_the_results": {"notes": ["Relaxed Eu₃Fe₅O₁₂: space group Ia-3d, 80 atoms in the primitive cell, 12.26 Å³ per atom, 6.28 g/cm³", "Neighbours: Eu has 8 O (4 at 2.39 and 4 at 2.49 Å). Fe1 has 6 O at 2.02 Å [FeO₆ octahedron, angles 85 to 95°]. Fe2 has 4 O at 1.88 Å [FeO₄ tetrahedron, angles 99 to 115°]. O has 2 Fe at 1.88 and 2.02 Å (128° apart) and 2 Eu at 2.39 and 2.49 Å. The shortest Eu–Fe distance is 3.13 Å, Fe–Fe 3.50 Å and Eu–Eu 3.83 Å.", "Formation energy: −2.333 eV per atom, from distorted bcc Eu (space group Cmme, antiferromagnetic in r²SCAN+U), Fe's fitted energy and O₂'s fitted energy.", "A moment of about 6 μB marks Eu as trivalent, or nearly so. The real trivalent ion has no moment in its ground state, since its orbital moment, which is left out here, cancels its spin. r²SCAN+U also puts its one empty majority-spin 4f level at or just above the Fermi level, which closes any real gap or makes it far too narrow.", "Magnetism: ferrimagnetic, with a net moment of 13.00 μB per formula unit (μ₀M = 0.618 T). Fe spins are opposed in all of the Fe1–Fe2 pairs at 3.50 Å and in none of the Fe2–Fe2 pairs at 3.83 Å. The moments within atomic spheres, whose radii are about 0.4 of each atom's shortest bond and so grow with it, are Eu 6.00, Fe1 3.97, Fe2 −3.71, O −0.11 μB.", "This is the lowest state found from 79 collinear starts. On the structure relaxed from parallel spins, rougher runs with fewer k-points give the states these energies in meV per Eu or Fe atom, by the share of pairs that are opposed: this order (all of Fe1–Fe2 at 3.51 Å, none of Eu–Eu at 3.85 Å and all of Eu–Fe2 at 3.14 Å), −125; all of Fe1–Fe2 at 3.51 Å, 2/3 of Eu–Eu at 3.85 Å and 1/3 of Eu–Fe2 at 3.14 Å, −117; all of Fe1–Fe2 at 3.51 Å, 1/3 of Eu–Eu at 3.85 Å and 1/6 of Eu–Fe2 at 3.14 Å, −115; Eu opposed to Fe (none of Fe1–Fe2 at 3.51 Å, none of Eu–Eu at 3.85 Å and all of Eu–Fe2 at 3.14 Å), −5.5; parallel, 0. With each relaxed and with the full k-points, this state lies 128 meV per Eu or Fe atom below parallel spins. The list leaves out further states, from −113 up.", "Occupations of the d shells' natural orbitals, out of 1 for each spin, with U = 2.5 eV on Fe: Fe1, majority 1.00 × 3, 0.98 × 2 and minority 0.27 × 2, 0.09 × 3; Fe2, majority 1.00, 0.99 × 4 and minority 0.23 × 2, 0.20, 0.14, 0.12.", "Band gap (r²SCAN+U): 0.61 eV, from the top of the valence bands at Γ in the minority spin to the bottom of the conduction bands at Γ in the other. The least direct gap within one spin is 0.66 eV, at Γ."], "on_the_method": {"caveats": ["A moment of about 6 μB marks Eu as trivalent, or nearly so. The real trivalent ion has no moment in its ground state, since its orbital moment, which is left out here, cancels its spin. r²SCAN+U also puts its one empty majority-spin 4f level at or just above the Fermi level, which closes any real gap or makes it far too narrow."]}}, "run_times": {"this_calculation": ["The learned potential PET-OMat, first guess at the structure, which DFT may not use (80 atoms): 8 s on 4 vCPUs (AMD EPYC).", "r²SCAN+U single point, 84 runs (spin-polarised): from 22 s to 6.1 min (both of those: 80 atoms, 3×3×3 k-mesh, light settings) on 16 vCPUs, summing to 2.3 h.", "r²SCAN+U search for the lowest filling of the orbitals (80 atoms, 2×2×2 k-mesh, spin-polarised, light settings): 4.8 min on 16 vCPUs (AMD EPYC).", "r²SCAN+U relaxation, 2 runs (80 atoms, 3×3×3 k-mesh, spin-polarised): 44 s (6 steps) and 84 s (5 steps) on 16 vCPUs (AMD EPYC).", "r²SCAN+U single point (80 atoms, 3×3×3 k-mesh, spin-polarised): 2.5 min on 16 vCPUs (AMD EPYC).", "r²SCAN+U single point with band energies, 3 runs (80 atoms, 4×4×4 k-mesh, spin-polarised): from 60 s (bands at 2 k-points) to 2.6 min (bands at 22 k-points) on 16 vCPUs (AMD EPYC), summing to 5.5 min.", "Together these used 41 vCPU-hours."]}}